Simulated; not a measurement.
{"formula": "TaIrGa", "space_group": "P-62m", "property": "optical response and colour of a metal", "method": {"name": "r²SCAN", "program": "dft", "known_error": "In our tests on 21 metals, its reflectance near 633 nm missed the measured one by 4 percentage points in the median, but by 19 to 28 in copper, TiN and AuAl₂, and in an earlier test by 38 in VN."}, "notes": ["The spectrum is that of independent particles, without local fields or spin–orbit coupling. The free electrons' damping isn't calculated, but taken as 0.1 eV. The transitions between bands are smeared by 0.1 eV, and their lifetimes, which would smooth peaks and dips, are left out.", "A reflectance is a flat surface's at normal incidence, and the colour is that of its mirror reflection in daylight. They and ε are means over polarisations. The film is free-standing and has that mean ε, and the sunlight is AM1.5G. The sphere is far smaller than the wavelength, and a value for a range is a mean over photon energy.", "The lowest plasmon is taken as the first energy at which ε₁ rises through zero with an ε₂ under 2, or under 5 if that zero is sharp. The strongest peak of energy loss can lie far higher. Over 8 eV ε₁ often grazes zero, so the plasmon can be many eV wide, and another zero could have counted. Its energy hasn't been tested against measurement."], "structure": {"cell": {"a": 7.414, "c": 2.913}, "sites": [["Ta", "3f", 0.3671, 0, 0], ["Ir", "1a", 0, 0, 0], ["Ir", "2d", "1/3", "2/3", 0.5], ["Ga", "3g", 0.7062, 0, 0.5]], "relaxed_in": "r²SCAN", "starting_structure": "a calculated one from the Open Quantum Materials Database"}, "values": {"unscreened_plasma_energy_of_free_electrons_eV": 3.19, "least_unscreened_plasma_energy_over_polarisations_eV": 2.26, "polarisation_of_plasmon_and_onset": "along c", "lowest_plasmon_eV": 21.98, "interband_onset_eV": null, "reflectance_percent": {"450 nm": 55, "550 nm": 54, "633 nm": 51, "650 nm": 50}, "permittivity_at_633_nm": {"ε1": 21, "ε2": 21}, "interband_ε2": {"0.5 eV": 10, "0.75 eV": 22, "1 eV": 17, "1.25 eV": 15, "1.5 eV": 19, "2 eV": 22, "3 eV": 25, "5 eV": 15}, "colour_CIELAB": {"L*": 78, "a*": -2, "b*": -2, "C*": 3}, "sunlight_absorbed_by_an_opaque_piece_percent": 48, "daylight_through_a_10_nm_film_percent": 15, "width_of_hyperbolic_range_eV": 0.13, "absorption_of_a_small_sphere_in_water_um2_per_um3": {"400 to 700 nm": 7.4, "700 to 1350 nm": 3.2}, "mean_interband_ε2_from_800_to_2500_nm": 17}, "ground_state": {"method": "r²SCAN", "program": "dft", "energy_above_hull_meV_per_atom": 0, "magnetic_order": "none"}, "notes_on_the_results": {"notes": ["The free electrons' plasma energy is 3.19 eV (2.3 across c and 4.5 along c). The plasmon is given for light polarised along c, where the crystal conducts best. That polarisation's ε₁ first rises through zero at 1.01 eV, but with an ε₂ of 15 that is too damped to count as a plasmon. The lowest zero that is sharp, or has little loss, is the plasmon at 21.98 eV.", "Up to 8 eV, the mean ε₂ of the transitions between bands has local peaks of 22 at 0.8 eV, 30 at 2.4 eV and 18 at 4.6 eV. For light polarised along c, the ε₂ of the transitions between bands is already over 1 at 0.3 eV, the lowest energy that is looked at, so no onset is given. A clear window, in which it stays under 1 just above the plasmon, is looked for only where the plasmon lies under 5 eV.", "At 633 nm, depending on the polarisation, it reflects 52% across c and 47% along c, a contrast of 5 points.", "Between 0.5 and 5 eV, a small sphere of it in water absorbs with its most prominent peak at 1.05 eV, where its cross-section for each volume is 4.0 μm² per μm³ and ε is 2.0 + 12i for the polarisation that absorbs most. By 5 eV that cross-section has risen further, to 36. The sphere's plasmon needs ε₁ near −3.5 and a small ε₂.", "From 0.43 eV to 0.56 eV the crystal is hyperbolic: ε₁ is negative for one polarisation and positive for another, and in both larger in size than ε₂. The loss matters least at 0.49 eV, where ε is 21 + 14i across c and −43 + 27i along c. Its lower end is set by the positive ε₁, and just beyond it ε is 13 + 14i across c. Its upper end is set by the negative ε₁, and just beyond it ε is −23 + 25i along c."]}, "run_times": {"this_property": ["r²SCAN single point with independent-particle optics (9 atoms, 540 k-points, 140 bands, k·p interpolation between the k-points): 1.7 min on 4 vCPUs (AMD EPYC)."]}}